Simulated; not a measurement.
{"formula": "CoCu", "space_group": "R-3m", "property": "band gap", "method": {"name": "HSE06, without phonons or spin–orbit coupling", "program": "dft", "known_error": "In our tests HSE06 closed several narrow gaps, of up to 0.3 eV, and an optical one of 0.75 eV. A zero can also be false where the real crystal has a lower symmetry."}, "notes": ["The remaining notes are on the crystal's structure and ground state.", "r²SCAN puts the magnetic metals Cr, Fe and Co too low in energy beside many of their compounds, so one that has been made can seem unstable, most of all where that element is among its competing phases.", "r²SCAN can give a metal moments that are too large, or that the real one lacks, and can choose the wrong order."], "caution": "The crystal's structure or ground state is in some doubt; see the notes after the results.", "structure": {"cell": {"a": 2.491, "c": 24.732}, "sites": [["Co", "6c", 0, 0, 0.1275], ["Cu", "6c", 0, 0, 0.3756]], "relaxed_in": "r²SCAN", "starting_structure": "a calculated one from the Open Quantum Materials Database"}, "values": {"band_gap_eV": 0.0}, "ground_state": {"method": "r²SCAN", "program": "dft", "energy_above_hull_meV_per_atom": 70, "band_gap_eV": 0.0, "magnetic_order": "antiferromagnetic", "kind_of_order_is_decided_in_this_method": false}, "notes_on_the_results": {"notes": ["The remaining notes are on the crystal's structure and ground state.", "Another structure of this formula, one from OQMD in space group P3m1, lies 28 meV per atom below the crystal.", "The magnetic order is undecided, since the lowest states are too close to rank with confidence."]}, "run_times": {"this_property": ["HSE06 single point with band energies (8 atoms, 196 k-points, bands at 9 k-points, spin-polarised): 3.4 h on 16 vCPUs (Intel Xeon).", "HSE06 single point (8 atoms, 196 k-points, spin-polarised): 2.5 h on 16 vCPUs (Intel Xeon).", "Together these used 95 vCPU-hours."]}}